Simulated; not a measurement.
{"formula": "CsTb(CO3)2", "space_group": "C2/c", "property": "band gap", "method": {"name": "HSE06, without phonons or spin–orbit coupling", "program": "our DFT code"}, "notes": ["Real 4f levels can lie within the gap, and absorb light below it.", "Coordinates of k are in the reciprocal axes of the conventional cell.", "The remaining notes are on the crystal's structure and ground state.", "Tb is calculated as trivalent, with its 4f electrons held in the core, so their moment and levels are left out. Its PAW file is pslibrary's, regenerated with an added f projector that was set by agreement with VASP."], "values": {"band_gap_eV": 6.16, "gap_type": "direct", "valence_top_at": "zone-boundary point k = (0, 1, 0)", "conduction_bottom_at": "zone-boundary point k = (0, 1, 0)", "least_direct_gap_eV": 6.16}, "structure": {"cell": {"a": 9.04, "b": 9.241, "c": 7.34, "beta": 110.93}, "sites": [["Cs", "4e", 0, 0.0963, 0.25], ["Tb", "4e", 0, 0.5925, 0.25], ["C", "8f", 0.219, 0.3711, 0.2363], ["O", "8f", 0.0832, 0.3793, 0.0919], ["O", "8f", 0.1776, 0.2234, 0.7572], ["O", "8f", 0.2402, 0.4645, 0.3727]], "relaxed_in": "r²SCAN", "starting_structure": "a calculated one from the Alexandria database"}, "ground_state": {"method": "r²SCAN", "program": "our DFT code", "energy_above_hull_meV_per_atom": 0, "band_gap_eV": 4.89, "magnetic_order_without_4f_moments": "none"}, "notes_on_the_results": {"notes": ["The remaining notes are on the crystal's structure and ground state.", "Tb's filled 4f level can really lie above the anions' bands, and narrow the gap greatly. Tb₂O₃'s measured optical gap is 3.8 eV (quoted by Gillen et al., arXiv:1208.0503), while in our test HSE06 gave 5.1 with Tb's 4f shell frozen."], "on_the_method": {"known_error": "In our tests on 19 crystals other than halides to which it gave over 6 eV, HSE06 missed the measured gap, mostly an edge of absorption, by 0.65 eV on average, and was usually too narrow."}}, "run_times": {"this_property": ["Our DFT code, HSE06 single point with band energies (20 atoms, 18 k-points, bands at 4 k-points): 67 s on 16 vCPUs (Intel Xeon)."]}}